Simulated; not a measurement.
{"molecule": "ZrMeF3", "what": "The cross section and rate for the ionisation of trifluoro(methyl)zirconium by electrons, with its polarisability, in the gas", "formula": "CH3F3Zr", "ligands": {"Me": "methyl"}, "about": "Each species is calculated as one molecule in vacuum, in its lowest form found. Molecules are chosen to fill series, and some have never been made.", "series": ["The ions of MMeF3, in the gas", "The ions of ZrF3X, in the gas", "The ions of ZrMe₄₋ₙFₙ, in the gas", "The ions of ZrMeFₙ, in the gas"], "method": {"structure": "The lowest form found of the neutral, a singlet, from starts that the learned potential OrbMol-v2 proposed. It was relaxed in ωB97X-D3(BJ), in PySCF.", "cross_section": "The binary-encounter-Bethe (BEB) model of Kim and Rudd (Phys. Rev. A 50, 3954), a formula with no fitted constant, on the binding and kinetic energies of Hartree–Fock orbitals from PySCF 2.15.1. Those are in def2-TZVP. The level with the largest share (100%) of the orbital that ωB97X-D3(BJ)'s ion lacks is moved to ωB97M-V's vertical ionisation energy, as is any that lies above that, and the others keep Hartree–Fock's energies, which are often too deep. The rates depend strongly on those levels, so they're rougher than the peak. It's the total over all the ions that a collision gives, but leaves out excitation followed by autoionisation. Orbitals of like energies are listed together. Atoms beyond Ne have that basis uncontracted, and SBKJC core potentials, after Huo and Kim (Chem. Phys. Lett. 319, 576). Ionisation from those cores is left out.", "on_G₀W₀'s_levels": "The same sum, on ωB97X-D3(BJ)'s orbitals in that basis, with their binding energies from PySCF's G₀W₀ (density-fitted, by analytic continuation), and with no level moved. Each estimates a band of the photoelectron spectrum, without spin–orbit coupling, though beyond about 20 eV a real band often breaks up into satellites. Levels that DFT puts deeper than 40 eV only keep DFT's energies, and are marked so. A level's make-up is Löwdin's, in the free atoms' orbitals.", "dipole_and_polarisability": "ωB97M-V without its VV10 term, in PySCF, with all electrons in x2c-TZVPPall and diffuse functions. The polarisability is the electronic part alone, from the dipole in small static fields."}, "checks_against_measurements": ["On 1 measured peak cross section of a transition metal's compound, BEB on Hartree–Fock's levels is off by 0.30 Å² (2.0%), but that is too few to judge. BEB on G₀W₀'s levels is off by 9.7%.", "The rates, and the cross sections away from the peak, aren't checked.", "On 23 measured first photoelectron bands of transition metals' compounds (mostly closed shells), G₀W₀ is off by a mean of 0.25 eV (2.6%) and at most 0.7 eV, which passes the limit of 5% that was set beforehand. Their deeper levels aren't checked.", "On 16 measured polarisabilities (of hydrides, halides, three metallocenes and OsO4), ωB97M-V is off by a mean of 0.31 Å³ (3.6%), which passes the limit of 6% that was set beforehand, as do its trends. It had no case like this one, so this counts as unchecked."], "vertical_ionisation_energy_eV": {"ωB97M-V": 10.75, "PBE0-D3(BJ)": 10.64, "r²SCAN-D4": 10.45, "B2GP-PLYP-D3(BJ)": 10.66, "CCSD(T)": 10.74}, "Hartree–Fock_orbitals_[binding_eV,kinetic_eV,electrons]": [[11.6, 31.8, 2, "moved to the ionisation energy"], [15.3, 26.4, 4], [17.2, 82.9, 8], [17.8, 77.7, 4], [18.4, 79.7, 6], [25.3, 33.3, 2], [39.9, 86.9, 4], [41.4, 88.5, 2], [43.9, 58.9, 2], [45.5, 61.9, 4], [70.8, 27.8, 2], [305.1, 435.9, 2], [715.1, 1013.4, 6]], "BEB_cross_section_Å²": {"12 eV": 0.14, "15 eV": 0.474, "20 eV": 1.79, "30 eV": 4.64, "50 eV": 7.46, "70 eV": 8.57, "100 eV": 8.96, "200 eV": 7.91, "500 eV": 5.08, "1000 eV": 3.2}, "its_peak": {"eV": 101, "Å²": 8.96}, "BEB_rate_coefficient_for_Maxwellian_electrons_m³_per_s": {"kT = 2 eV": {"value": 8.4e-17, "with_the_methods'_highest_and_lowest_ionisation_energies": [8.4e-17, 1e-16]}, "kT = 3 eV": {"value": 8.3e-16, "with_the_methods'_highest_and_lowest_ionisation_energies": [8.3e-16, 9.2e-16]}, "kT = 5 eV": {"value": 6.8e-15, "with_the_methods'_highest_and_lowest_ionisation_energies": [6.8e-15, 7.2e-15]}, "kT = 10 eV": {"value": 4.5e-14, "with_the_methods'_highest_and_lowest_ionisation_energies": [4.5e-14, 4.6e-14]}}, "on_G₀W₀'s_levels": {"G₀W₀_levels_[binding_eV,kinetic_eV,electrons,make-up]": [[10.7, 33.1, 2, "68% C 2p"], [14.4, 32.8, 4, "52% C 2p, 34% H 1s"], [15.0, 83.8, 8, "96% F 2p"], [15.6, 73.7, 4, "81% F 2p"], [16.0, 79.2, 6, "85% F 2p"], [22.2, 34.1, 2, "51% C 2s, 41% H 1s"], [35.0, 101.4, 4, "76% F 2s"], [35.9, 105.0, 2, "85% F 2s"], [39.0, 43.5, 2, "91% Zr 4p"], [40.2, 48.5, 4, "79% Zr 4p"], [62.3, 27.8, 2, "97% Zr 4s", "DFT's"], [279.1, 435.5, 2, "99% C 1s", "DFT's"], [673.5, 1012.9, 6, "100% F 1s", "DFT's"]], "BEB_cross_section_Å²": {"12 eV": 0.138, "15 eV": 0.539, "20 eV": 2.59, "30 eV": 5.86, "50 eV": 9.02, "70 eV": 10.2, "100 eV": 10.5, "200 eV": 9.18, "500 eV": 5.83, "1000 eV": 3.65}, "its_peak": {"eV": 96, "Å²": 10.5}, "BEB_rate_coefficient_for_Maxwellian_electrons_m³_per_s": {"kT = 2 eV": 1e-16, "kT = 3 eV": 1.1e-15, "kT = 5 eV": 9e-15, "kT = 10 eV": 5.7e-14}, "agreement": "Its first level, at 10.74 eV, is within 1% of ωB97M-V's vertical ionisation energy. Its peak is 18% above that on Hartree–Fock's levels, and its rate at kT = 3 eV is 31% above theirs."}, "in_ωB97M-V": {"dipole_moment_D": 1.05, "mean_polarisability_Å³": 7.61}, "atoms_in_ωB97X-D3(BJ)_Å": "Zr 0.000 0.000 0.000; C 1.107 -1.388 -1.304; H 2.132 -1.041 -1.473; H 0.619 -1.486 -2.281; H 1.160 -2.386 -0.855; F -1.689 -0.809 0.345; F -0.170 1.641 -0.953; F 1.033 0.199 1.588", "run_times": ["ωB97X-D3(BJ) relaxations of a neutral species, with its vibrations, and its single points in four functionals and with spin–orbit coupling, and its ions at that structure, its Hartree–Fock orbitals and its dipole in small fields, in PySCF (8 atoms): 710 s on 4 vCPUs (AMD EPYC).", "ωB97X-D3(BJ) single points of a neutral and its cation, with the neutral's Hartree–Fock orbitals and G0W0 levels, in PySCF (8 atoms): 34 s on 4 vCPUs (Intel Xeon)."]}